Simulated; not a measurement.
{"formula": "ScRh4Si2", "space_group": "Pnma", "property": "electric field gradients and quadrupole couplings", "method": {"name": "r²SCAN", "program": "dft", "known_error": "In our tests on 74 crystals, 83 quadrupole couplings of various elements lay typically 10% from the measured ones, and within 25% four times in five, though small ones can be far off."}, "notes": ["The gradients are for atoms at rest. Vzz is the tensor's principal value of largest size. A coupling is the size of eQVzz/h, for the isotope's tabulated quadrupole moment Q (Stone, IAEA, INDC(NDS)-0833, 2021). A site's number counts its element's sites in the structure's order."], "values": {"sites": {"Sc": {"Vzz_1e21_V_per_m2": 1.98, "asymmetry": 0.58, "Vzz_axis": "at 75° to its shortest bond (to Rh)", "isotope": "45Sc", "quadrupole_coupling_size_MHz": 10.5, "highest_NQR_line_MHz": 2.17}, "Rh1": {"Vzz_1e21_V_per_m2": -4.19, "asymmetry": 0.53}, "Rh2": {"Vzz_1e21_V_per_m2": -2.91, "asymmetry": 0.46}, "Rh3": {"Vzz_1e21_V_per_m2": 2.12, "asymmetry": 0.5}, "Rh4": {"Vzz_1e21_V_per_m2": 3.73, "asymmetry": 0.51}, "Si1": {"Vzz_1e21_V_per_m2": 2.15, "asymmetry": 0.42}, "Si2": {"Vzz_1e21_V_per_m2": 1.69, "asymmetry": 0.76}}}, "structure": {"cell": {"a": 11.007, "b": 4.031, "c": 8.866}, "sites": [["Sc", "4c", 0.1755, 0.25, 0.1429], ["Rh", "4c", 0.1579, 0.25, 0.4906], ["Rh", "4c", 0.2332, 0.25, 0.802], ["Rh", "4c", 0.439, 0.25, 0.171], ["Rh", "4c", 0.498, 0.25, 0.616], ["Si", "4c", 0.362, 0.25, 0.4127], ["Si", "4c", 0.4403, 0.25, 0.8816]], "relaxed_in": "r²SCAN", "starting_structure": "a calculated one from the Materials Cloud three-dimensional crystals database, as copied in the data set Massive Atomic Diversity"}, "ground_state": {"method": "r²SCAN", "program": "dft", "energy_above_hull_meV_per_atom": 0, "magnetic_order": "none"}, "notes_on_the_results": {"notes": ["At Rh1, Rh2, Rh3, Rh4, Si1 and Si2, a coarser mesh of k-points may change the gradient by up to a quarter, or by 0.04 × 10²¹ V/m² where it is small."]}, "run_times": {"this_property": ["r²SCAN single point with electric field gradients, 2 runs (28 atoms): 28 s (144 k-points) and 33 s (264 k-points) on 16 vCPUs (AMD EPYC)."]}}